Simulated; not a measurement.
{"formula": "CuMnP2S6", "space_group": "C2", "property": "a calculation that gave no result", "of": {"calculation": "a fit to the energies of spin orders", "settings": {"transition": "Néel"}}, "method": {"name": "a fit to the energies of spin orders, for the crystal as relaxed in r²SCAN+rVV10", "program": "The DFT code for the ground state"}, "notes": ["The remaining notes are on the crystal's structure and ground state.", "r²SCAN+rVV10 can choose the wrong magnetic order, or give one to a crystal that really has none."], "caution": "The crystal's structure or ground state is in some doubt; see the notes after the results.", "structure": {"cell": {"a": 6.034, "b": 10.13, "c": 6.846, "beta": 109.54}, "sites": [["Cu", "2a", 0, 0, 0], ["Mn", "2a", 0, 0.6558, 0], ["P", "4c", 0.0536, 0.3279, 0.1695], ["S", "4c", 0.245, 0.4925, 0.2601], ["S", "4c", 0.2449, 0.8306, 0.2328], ["S", "4c", 0.2386, 0.1573, 0.2466]], "relaxed_in": "r²SCAN+rVV10", "starting_structure": "a calculated one, made by putting other elements into a structure from the Materials Project or the Crystallography Open Database and relaxing it with the learned potential PET-OMat"}, "ground_state": {"method": "r²SCAN+rVV10", "program": "dft", "energy_above_hull_meV_per_atom": 25, "magnetic_order": "antiferromagnetic"}, "notes_on_the_results": {"notes": ["The calculation in r²SCAN+rVV10 gave no ordering temperature. The couplings were to be fitted to the energies of collinear orders. 16 runs were made, in cells of up to 20 atoms, of which 11 are left out, for moments that changed their sizes or directions. The k-meshes have 48 to 100 points. That leaves too few to fix the couplings, so there are no values. Spins that turn over or change size with their order don't follow a Heisenberg model.", "The remaining notes are on the crystal's structure and ground state.", "Calculated moments can open a gap as narrow as this crystal's in one that is really a metal, as r²SCAN's do in TaSe₂, though a real gap may also be wider."]}, "run_times": {"this_calculation": ["r²SCAN+rVV10 single point, 16 runs (spin-polarised): from 13 s (10 atoms, 100 k-points) to 55 s (20 atoms, 60 k-points) on 16 vCPUs (AMD EPYC), summing to 6.5 min."]}}